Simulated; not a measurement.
{"formula": "Nb2Ni3Ga", "space_group": "P6_3/mmc", "property": "electric field gradients and quadrupole couplings", "method": {"name": "r²SCAN", "program": "our DFT code", "known_error": "In our tests on 74 crystals, none a known magnet or with a U, 83 quadrupole couplings lay typically 10% from the measured ones, but small ones can be far off, and in four salts with nearly degenerate d orbitals Fe's Mössbauer splittings were mostly 1.6 to 3 times too large."}, "notes": ["The gradients are for atoms at rest. Vzz is the tensor's principal value of largest size. A coupling is the size of eQVzz/h, for the isotope's tabulated quadrupole moment Q (Stone, IAEA, INDC(NDS)-0833, 2021).", "The gradient at Ni is less sure than the known error says. In our repeats of gradients over 0.3 × 10²¹ V/m² that passed our other checks, our DFT code's and VASP's sizes differed by over a quarter at 17 of 48 sites of Ni and 12 of 44 of Ir, against 4% of all others.", "The gradients are those of the magnetic state, whose order, uneven filling of the orbitals or slight distortion can give a site a gradient or an asymmetry that the structure's symmetry forbids. Where it makes a site's atoms differ, the largest is given. An NQR line leaves out the hyperfine field of that order, which would split it.", "The remaining notes are on the crystal's structure and ground state.", "r²SCAN can give a metal moments that are too large, or that the real one lacks, and can choose the wrong order."], "caution": "Some of these results are doubtful; see the notes after them.", "structure": {"cell": {"a": 4.881, "c": 7.752}, "sites": [["Nb", "4f", "1/3", "2/3", 0.0645], ["Ni", "6h", 0.8291, 0.6582, 0.25], ["Ga", "2a", 0, 0, 0]], "relaxed_in": "r²SCAN", "starting_structure": "a calculated one from the Materials Project"}, "values": {"sites": {"Nb": {"Vzz_1e21_V_per_m2": -0.89, "asymmetry": 0.0, "isotope": "93Nb", "quadrupole_coupling_size_MHz": 6.88, "highest_NQR_line_MHz": 1.15}, "Ni": {"Vzz_1e21_V_per_m2": -1.03, "asymmetry": 0.62, "isotope": "61Ni", "quadrupole_coupling_size_MHz": 4.05, "highest_NQR_line_MHz": 2.15}, "Ga": {"Vzz_1e21_V_per_m2": -1.67, "asymmetry": 0.0, "Vzz_axis": "along c", "isotope": "69Ga", "quadrupole_coupling_size_MHz": 6.92, "highest_NQR_line_MHz": 3.46}}}, "ground_state": {"method": "r²SCAN", "program": "our DFT code", "energy_above_hull_meV_per_atom": 23, "magnetic_order": "ferromagnetic"}, "notes_on_the_results": {"notes": ["By Löwdin's projections, Ga's p orbital along the axis of Vzz holds 0.95 electrons, and the two across it 0.94 each on average. These counts move charge from anions to cations, so they compare only between sites with like neighbours, and to about 0.03 electron. In our tests an imbalance of under 0.2 electron followed the gradient poorly.", "At Nb and Ni, a coarser mesh of k-points may change the gradient by up to a quarter, or by 0.04 × 10²¹ V/m² where it is small."]}, "run_times": {"this_property": ["Our DFT code, r²SCAN single point with electric field gradients, 2 runs (12 atoms, spin-polarised): 24 s (700 k-points) and 45 s (1,352 k-points) on 16 vCPUs (AMD EPYC).", "Our DFT code, r²SCAN single point (12 atoms, 700 k-points, spin-polarised): 27 s on 16 vCPUs (AMD EPYC).", "Together these used 26 vCPU-minutes."]}}